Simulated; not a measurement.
{"formula": "Ba6Au3Ge", "space_group": "P2_1/m", "property": "orbital make-up of the electronic states", "method": {"name": "r²SCAN, with Löwdin's projections of the states", "program": "our DFT code", "known_error": "In our tests on 61 crystals, our DFT code and VASP agreed within 0.05 eV on a centre and 1 point on a share nine times in ten, but another choice of orbitals often changes a share by 10 to 60% of itself, and typically moves a centre by 0.1 eV, or by 0.3 for an early metal's d and 0.7 for a metal's p."}, "notes": ["Our DFT code projects the states on free atoms' orbitals, made orthogonal by Löwdin's method, and our own script averages over energy, so counts and shares are approximate.", "A shell's centre is the mean energy of the middle 80% of its filled states, over all its element's atoms, and its marks are the means around their 10% and 90% points. Its count includes its share of the bonds, so a formally empty shell has one too.", "Energies are from the Fermi level, and states are counted down to −12 eV, or −17 for Ba 5p, Ge 4s and Ge 4p. A shell may have gaps between its marks, so its centre is a mean and needn't be a level. Weight in a distant band can pull a mark far out, and the centre too.", "Densities of states are of both spins, and are converged to about 5%, except beside narrow peaks and in dips. Those at the Fermi level are averaged over about 0.1 eV, so beside a steep edge they take in its tail.", "The rest of the states lies in shells that aren't named, such as most elements' outer s, or in no orbital, as between the atoms. Most metals' empty p shells aren't projected on, so their neighbours' counts and shares take in part of that weight.", "The empty d shell of Ba is projected on for the shares, and not for the counts.", "The d shell of Ba is wide enough to take in part of the neighbours' states, so its weight at the Fermi level can be too high.", "These states are calculated without spin–orbit coupling, which would split Au 5d and Ba 5p."], "caution": "The crystal's structure or ground state is in some doubt; see the notes after the results.", "values": {"filled_shells": {"Ba 5p": {"electrons_per_atom": 6.0, "centre_eV": -14.39, "lower_mark_eV": -14.7, "upper_mark_eV": -14.0}, "Au 5d": {"electrons_per_atom": 9.9, "centre_eV": -4.8, "lower_mark_eV": -5.0, "upper_mark_eV": -4.7}, "Ge 4s": {"electrons_per_atom": 1.8, "centre_eV": -7.23, "lower_mark_eV": -7.3, "upper_mark_eV": -6.6}, "Ge 4p": {"electrons_per_atom": 4.2, "centre_eV": -0.95, "lower_mark_eV": -1.9, "upper_mark_eV": -0.4}}, "states_at_the_fermi_level_per_eV_per_atom": 0.66, "mean_states_per_eV_per_atom_in_ranges_from_the_fermi_level": {"−1.5 to 0 eV": 0.68, "−0.3 to 0 eV": 0.55, "0 to 0.3 eV": 0.73, "0 to 1.5 eV": 1.17}, "shares_at_the_fermi_level_percent": {"Ba 5d": 61, "Ge 4p": 10, "Au 5d": 1, "the rest": 28}, "states_at_the_fermi_level_per_eV_per_atom_of_its_element": {"Ba 5d": 0.67, "Au 5d": 0.024, "Ge 4s": 0.024, "Ge 4p": 0.66}}, "structure": {"cell": {"a": 13.177, "b": 4.822, "c": 13.713, "beta": 109.21}, "sites": [["Ba", "2e", 0.0259, 0.25, 0.3875], ["Ba", "2e", 0.1016, 0.25, 0.9361], ["Ba", "2e", 0.3927, 0.25, 0.5457], ["Ba", "2e", 0.5804, 0.25, 0.8934], ["Ba", "2e", 0.6878, 0.25, 0.2418], ["Ba", "2e", 0.7506, 0.25, 0.7211], ["Au", "2e", 0.0706, 0.25, 0.167], ["Au", "2e", 0.347, 0.25, 0.9262], ["Au", "2e", 0.8135, 0.25, 0.4959], ["Ge", "2e", 0.4516, 0.25, 0.3023]], "relaxed_in": "r²SCAN", "starting_structure": "a calculated one from the Alexandria database"}, "ground_state": {"method": "r²SCAN", "program": "our DFT code", "energy_above_hull_meV_per_atom": 62, "magnetic_order": "ferromagnetic", "kind_of_order_is_decided_in_this_method": false}, "notes_on_the_results": {"notes": ["Within 1.5 eV of the Fermi level the density of states, per eV and atom and averaged over about 0.1 eV, is highest (1.52) at +1.00 eV. Within 1.5 eV of the Fermi level it is lowest (0.52) at −0.15 eV.", "The remaining notes are on the crystal's structure and ground state.", "The magnetic order is undecided, since no order with opposed spins was tried. DFT often gives a metal weak moments that the real one lacks, so this one's may not be real."]}, "run_times": {"this_property": ["Our DFT code, r²SCAN single point with density of states, 2 runs (20 atoms, 72 k-points, 420-point k-mesh for the density of states, spin-polarised): 9.2 to 17 min each on 16 vCPUs (Intel Xeon).", "Of these, the runs added for the analysis of the shells (methods run: r²SCAN) used 2.5 vCPU-hours.", "Of these, the runs added for the analysis of the Fermi level (methods run: r²SCAN) used 4.6 vCPU-hours.", "A calculation may also rest on runs that weren't added for it."]}}